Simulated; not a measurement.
{"material": "amorphous Ge₂₉Sb₂₀Te₅₁", "nominal_atomic_percent": {"Ge": 29.0, "Sb": 20.0, "Te": 51.0}, "how_its_cells_were_made": "A learned potential (a NEP) cooled 6 melts of about 100 atoms (starting temperature 1200 K) at 0.7 to 6.3 K/ps, under 0.3 GPa, and another, PET-MAD, annealed them. VASP, in r²SCAN+rVV10 without spin, then relaxed each glass's atoms and volume at 0 K. The melts were cooled under a load, which was chosen to bring six trial glasses near their measured densities. So fast a quench leaves more disorder than a real glass has, and the composition may really crystallise or unmix.", "remarks": ["Some of these results are doubtful; see the notes after them."], "cell": "Number 3 of 5. One cell's values scatter about the glass's.", "atoms_in_the_cell": {"Ge": 29, "Sb": 20, "Te": 51}, "structure": {"method": "A learned potential's quench, last relaxed in r²SCAN+rVV10 by our DFT code.", "cubic_cell_side_angstrom": 14.794, "positions_angstrom": {"Ge": [[0.58, 12.65, 11.03], [1.95, 12.96, 8.85], [12.77, 4.56, 7.33], [1.76, 9.54, 13.27], [1.15, 13.0, 6.54], [6.3, 12.6, 13.56], [12.37, 8.2, 5.65], [5.57, 10.19, 14.12], [2.55, 13.77, 13.32], [8.06, 14.48, 5.08], [0.74, 10.16, 3.37], [6.45, 4.93, 10.48], [12.48, 11.52, 9.03], [11.62, 7.2, 0.49], [13.99, 14.38, 3.42], [14.68, 4.76, 13.57], [10.22, 13.69, 12.3], [3.13, 13.53, 5.17], [9.1, 10.81, 8.14], [9.64, 7.61, 10.36], [5.64, 8.63, 3.16], [5.59, 2.44, 3.02], [11.02, 11.65, 11.15], [2.62, 6.96, 11.77], [2.52, 11.66, 1.67], [5.2, 5.28, 13.88], [1.42, 1.06, 14.54], [2.81, 2.92, 0.81], [9.52, 10.0, 0.04]], "Sb": [[13.82, 14.51, 6.24], [8.8, 13.19, 14.56], [3.01, 3.02, 3.51], [3.29, 9.65, 6.35], [5.2, 9.42, 10.24], [9.8, 1.64, 4.46], [7.27, 1.7, 12.02], [0.98, 6.29, 5.51], [9.39, 6.74, 3.13], [3.68, 5.87, 3.44], [5.1, 5.54, 5.95], [13.01, 8.36, 11.86], [9.03, 4.36, 7.67], [12.76, 1.8, 11.39], [11.81, 12.46, 5.45], [4.52, 0.67, 6.41], [7.05, 10.85, 6.34], [1.17, 2.31, 6.47], [11.5, 1.9, 0.43], [11.15, 14.25, 3.22]], "Te": [[3.22, 7.72, 9.21], [0.72, 11.93, 14.29], [4.02, 4.5, 11.42], [9.44, 7.47, 13.91], [14.25, 7.72, 3.4], [2.91, 4.42, 7.45], [14.02, 7.13, 7.6], [6.85, 14.16, 7.39], [6.09, 6.24, 2.0], [10.92, 9.08, 2.29], [8.6, 10.59, 10.75], [8.51, 1.2, 14.67], [3.44, 9.25, 0.64], [12.47, 14.55, 13.48], [2.09, 14.6, 3.06], [5.71, 13.75, 11.36], [7.09, 10.25, 1.54], [6.29, 14.69, 3.16], [14.05, 7.74, 14.45], [13.56, 14.05, 9.51], [10.25, 13.16, 7.89], [10.88, 8.89, 8.22], [5.37, 2.67, 0.25], [11.48, 5.02, 1.88], [10.84, 2.12, 7.02], [10.89, 5.93, 5.41], [6.85, 2.82, 9.02], [4.16, 11.62, 8.18], [2.36, 5.39, 0.05], [0.56, 10.46, 6.15], [14.7, 10.05, 10.27], [7.93, 4.5, 12.58], [7.0, 3.67, 4.97], [14.3, 1.69, 1.56], [7.49, 8.25, 5.19], [13.46, 11.79, 2.72], [14.54, 3.11, 8.76], [14.36, 3.99, 4.72], [4.26, 11.34, 4.22], [12.05, 10.72, 13.34], [6.24, 8.11, 12.65], [11.67, 3.8, 13.18], [9.62, 0.84, 10.68], [0.17, 5.98, 11.14], [3.05, 0.59, 8.85], [11.0, 5.0, 9.63], [4.43, 13.45, 0.48], [7.3, 6.92, 8.99], [3.48, 11.05, 11.87], [8.73, 12.0, 4.36], [0.75, 2.29, 12.27]]}}, "density": {"method": "The volume that VASP's r²SCAN+rVV10 gave after the learned potential's quench.", "known_error": "It was about 4% under the measured density in 32 chalcogenide glasses and films.", "g_per_cm3": 5.67}, "thermal_conductivity": {"method": "Calculated by the harmonic theory of Allen and Feldman, in r²SCAN+rVV10 without spin, by our plane-wave PAW DFT code. That relaxed the cell's atoms again at its volume, to 0.003 eV/Å, and found its force constants by perturbation theory, at 300 eV and Γ. They were interpolated to 4×4×4 wavevectors, with the long-ranged forces of the Born charges. A mode's diffusivity sums its couplings to the others by the heat flux, and we gave that sum's delta function a Gaussian's standard deviation of 0.3 meV, which is four spacings of the lower half of the modes. The modes have Bose–Einstein statistics, and the structure is frozen at every temperature. Anharmonicity, the long free paths of sound waves, any electrons' heat and a film's interfaces are left out.", "known_error": "It usually reads low, and it failed its check on changes. For about 35 chalcogenide glasses and films at room temperature, it gave a median of about 0.75 of the measured value, and 0.6 to 1.15 for eight in ten. Most bulk selenides read about 0.7, as did Ge₂Sb₂Te₅, the best-measured film, while one laboratory's films and two Te-rich glasses mostly read high. It followed the changes among bulk Ge–Ga–Se glasses, but among like tellurides it did worse than assuming none. Other temperatures are unchecked, and many such glasses soften or crystallise below 600 K.", "at_300_k_w_per_m_k": 0.159, "along_x_y_and_z_at_300_k_w_per_m_k": [0.176, 0.155, 0.145], "by_temperature_w_per_m_k": {"100 K": 0.147, "150 K": 0.154, "200 K": 0.157, "250 K": 0.158, "300 K": 0.159, "400 K": 0.159, "500 K": 0.16, "600 K": 0.16}}, "dielectric_response": {"method": "Perturbation theory in r²SCAN+rVV10 by our DFT code, on one shifted k-point, with the ions' part from the harmonic modes at Γ. One soft mode can dominate that part in a cell.", "known_error": "These weren't checked against measurements, and defect levels in a quenched cell's gap can inflate them. In 99 chalcogenide cells the electronic constant was a median 6% above that of a method in VASP, and the static one 9%. In this cell, the program warned that the k-points may be too few for this response.", "electronic_dielectric_constant": 22.3, "static_dielectric_constant": 47.5, "mean_born_charges_e": {"Ge": 2.15, "Sb": 2.4, "Te": -2.16}}, "notes_on_the_results": {"remarks": ["2 of the 6 melts showed Bragg peaks at first, and ended amorphous only when cooled again, faster.", "1 of the 6 melts ended with crystallites or stacked layers, and is left out."]}, "run_times": ["r²SCAN+rVV10 relaxation, perturbation theory with a field and Allen–Feldman sums in our DFT code (100 atoms): 2,859 s on 16 vCPUs (AMD EPYC)."]}